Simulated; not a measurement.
{"formula": "K2MgZn3F12", "space_group": "R-3m", "property": "magnetic ground state among collinear orders", "method": {"name": "r²SCAN", "program": "dft", "known_error": "On oxides and halides that come out as metals without a U in our tests, it told rightly whether a magnet has a net moment or is an antiferromagnet in 25 of 44, and gave moments to 32 of 38 that have no magnetic order. Its competing phases and elements may have used any of our builds. Put on one zero, their energies agreed within 0.13 meV per atom in nine of ten, but about one magnetic run in fifty ended in another state."}, "notes": ["The moments are spins alone, and a site's is that within a sphere whose radius is about 0.4 of its atom's shortest bond.", "A label such as F1 counts that element's sites, in the structure's order.", "Without a U, r²SCAN can turn an insulating oxide or halide with moments into a metal.", "r²SCAN can give a metal moments that are too large, or that the real one lacks, and can choose the wrong order."], "caution": "Some of these results are doubtful; see the notes after them.", "structure": {"cell": {"a": 7.302, "c": 17.326}, "sites": [["K", "6c", 0, 0, 0.3418], ["Mg", "3a", 0, 0, 0], ["Zn", "9d", 0.5, 0, 0.5], ["F", "18h", 0.1271, 0.8729, 0.192], ["F", "18h", 0.1326, 0.8674, 0.9408]], "relaxed_in": "r²SCAN", "starting_structure": "a calculated one from the Alexandria database"}, "values": {"magnetic_order": "ferromagnetic", "kind_of_order_is_decided_in_this_method": true, "net_moment_μB_per_formula_unit": 2.0, "magnetisation_T": 0.087, "site_moments_μB": {"Zn": 0.23, "F1": 0.13, "F2": 0.1}, "spin_polarisation_at_fermi_level_percent": -100, "whole_band_gap_of_the_insulating_spin_eV": 6.33, "list_of_orders": [{"order": "parallel spins", "energy_meV_per_magnetic_atom": 0}, {"order": "spins opposed in none of the Zn–Zn pairs at 3.65 Å and all at 6.15 Å", "energy_meV_per_magnetic_atom": 8.1}, {"order": "spins opposed in 1/3 of the Zn–Zn pairs at 3.65 Å and 1/6 at 6.15 Å", "energy_meV_per_magnetic_atom": 25}, {"order": "spins opposed in 1/3 of the Zn–Zn pairs at 3.65 Å and 1/3 at 6.15 Å", "energy_meV_per_magnetic_atom": 29}]}, "ground_state": {"method": "r²SCAN", "program": "dft", "energy_above_hull_meV_per_atom": 47}, "notes_on_the_results": {"notes": ["By their coarse meshes of k-points, the list's energies can be several meV off.", "The polarisation is averaged over about 0.1 eV, and is negative since it favours the minority spin.", "The crystal's relaxation moved far from the starting structure.", "This is the lowest state found from eight collinear starts. The list's distances and energies, per Zn, are from rougher runs with fewer k-points, on the structure relaxed from parallel spins. With the full k-points, and relaxed only where that promised a gain, the best other state lies 9.4 meV per Zn higher. The list leaves out further states, from +44 up.", "The ground state's Fermi level lies about 0.5 eV below a gap of about 5.6 eV, with 2 holes between them for every 18 atoms. It is a half-metal, with its gap in the majority spin."]}}